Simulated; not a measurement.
{"material": "amorphous SiO₂/largely crystalline HfO₂ with an oxide layer of 75% In and 25% V", "family": "dipole layers between amorphous silica and largely crystalline hafnia", "design": {"dopant": "In", "codopant": "V", "share": 25}, "added_cations_1e14_per_cm2": {"In": 5.44, "V": 1.81}, "method": "Learned potentials made this structure. NEP89 quenched the two films, and PET-MAD relaxed them, and then, with every mass set to 25 u, melted the middle of the stack at 5000 K, held it at 3200 K for 4.5 ps, cooled it to 1400 K in 9 ps and then to 100 K, and relaxed it. r²SCAN at 500 eV (PAW, Γ point, dipole correction) then relaxed it for up to 12 steps, towards 0.12 eV/Å. Atoms tagged 0 stayed where the potentials put them, and those tagged 2 moved as one body. The undoped stacks' and crystalline oxides' values were calculated beforehand in the DFT code, with the same PAW files. A threshold shift is the vacuum step of a blank, which is the same stack with a layer of HfO₂, less this stack's.", "check_against_measurements": "This method missed its check: for six elements, differences between mean shifts were 0.32 V off, where 0.25 was allowed and predicting no change gives 0.44. That supports a large change's direction, and not its size. The other quantities are unchecked. No measured shift was compared for In. No measured shift was compared for V.", "limits": "There is no silicon channel, gate metal or fixed charge, and the layer was put at the interface by hand. The potentials have no explicit long-range electrostatics. PET-MAD's energies favour large dipoles more than r²SCAN's do, so it probably exaggerates differences between layers. The slab's free faces can set its gap. The melt's height is fixed by an assumed volume for each oxide, which the added thickness mostly repeats.", "note": "This is one small glass. Its step scatters from glass to glass by 0.6 to 1.2 V, depending on the layer, so only the mean of many is a prediction. A state's shares are as the DFT code divides it among the atoms, and another division would give other shares.", "zero_of_the_shifts": "The blank only adds HfO₂ to HfO₂, which should shift nothing, yet its vacuum step lies 0.26 ± 0.05 V from that of the stack with no layer, for an unknown cause. So the zero of these shifts is unsure by about that much, and those from the blank were mostly more negative than the measured ones. This layer's mean shift is negative from the blank and positive from the stack with no layer, so the calculation doesn't show which way it moves a threshold.", "threshold_shift_of_all_cells_V": {"mean": -0.093, "standard_error": 0.066, "cells": 123, "mean_from_the_stack_with_no_layer": 0.174}, "r2SCAN": {"vacuum_step_hafnia_less_silica_eV": -0.906, "slab_gap_eV": 2.645, "highest_filled_state_shares": {"Si": 0.0, "O": 0.95, "Hf": 0.05, "In": 0.0, "V": 0.0}, "lowest_empty_state_shares": {"Si": 0.02, "O": 0.51, "Hf": 0.03, "In": 0.37, "V": 0.07}, "threshold_shift_V": -1.116, "largest_force_left_eV_per_angstrom": 0.159, "dopants": {"In": {"effective_coordination_number": 4.37, "oxygen_bond_angstrom": 2.093, "share_of_its_oxygens_on_Si": 0.14, "share_of_its_oxygens_on_Hf": 0.64}, "V": {"effective_coordination_number": 3.69, "oxygen_bond_angstrom": 1.695, "share_of_its_oxygens_on_Si": 0.38, "share_of_its_oxygens_on_Hf": 0.12}}, "Si_O_Si_bridges": 45, "oxygens_on_one_Si": 6, "O_O_bonds": 0}, "structure_from_the_learned_potentials": {"cell_angstrom": [10.5, 10.5, 29.0], "elements": "Si O Si O Si O Si Si O O O Si O Si O O O Si O O O O Si O Si O O O O Si O O O O O O Si Si Si Si Si O O O O O Si O O O O O O O O O Si O O O Si Si O O O Si O Si O O Si Si O O Hf Hf O O Hf O Hf O O O O Hf Hf O Hf O Hf O O Hf O O O O O Hf O Hf O O O O Hf O O O O Hf O O Hf O O Hf Hf O O Hf O Hf Hf O Hf O O O Hf O O O Hf O O O O O O Hf Hf O O In O In O O V O O O In O O In O O O O O In V In", "tags": "0101000011111101111111011001100100101110100001111000001000010100110100101212211221211221122211122111212111112212111122111222121212212212221212221111111111111111111111", "positions_angstrom": [[3.743, 9.258, 7.159], [3.721, 4.61, 10.09], [0.996, 9.025, 6.317], [4.87, 2.436, 11.079], [5.669, 6.847, 7.325], [3.729, 0.395, 7.372], [1.188, 6.043, 5.998], [9.689, 3.949, 5.766], [7.406, 7.462, 12.963], [1.696, 8.027, 13.103], [7.644, 3.052, 11.89], [8.703, 1.587, 9.194], [1.618, 8.045, 10.442], [0.218, 5.194, 11.47], [6.398, 7.084, 8.75], [9.848, 6.455, 11.992], [4.591, 2.104, 13.792], [7.604, 3.928, 10.535], [0.186, 4.764, 9.912], [8.752, 0.926, 10.689], [3.809, 6.87, 11.707], [0.034, 4.027, 12.573], [3.985, 4.706, 6.119], [5.12, 9.804, 14.216], [3.946, 2.585, 12.391], [5.349, 4.508, 5.193], [6.988, 3.467, 7.027], [8.666, 3.185, 9.553], [2.646, 1.711, 11.968], [10.188, 5.199, 8.432], [9.614, 4.097, 7.394], [0.908, 10.409, 12.301], [8.946, 6.193, 8.716], [3.477, 3.138, 6.358], [1.75, 5.644, 11.69], [4.702, 2.614, 8.439], [3.302, 5.322, 11.49], [8.784, 7.683, 12.111], [4.816, 3.422, 9.793], [4.295, 1.884, 7.055], [8.22, 1.515, 12.166], [2.595, 9.152, 6.009], [4.532, 5.652, 7.369], [8.241, 4.316, 5.061], [0.747, 9.041, 7.928], [3.634, 4.182, 12.624], [2.642, 8.042, 11.759], [8.239, 7.99, 10.585], [9.606, 8.767, 13.001], [8.18, 1.117, 6.023], [0.695, 7.567, 5.65], [9.844, 1.242, 8.032], [0.072, 10.287, 5.829], [0.232, 5.026, 5.18], [1.859, 0.091, 9.846], [2.716, 5.594, 5.594], [6.854, 4.629, 5.876], [5.634, 1.477, 6.242], [7.288, 1.22, 8.434], [6.252, 4.057, 9.689], [9.772, 1.103, 6.381], [0.616, 9.252, 13.402], [5.046, 8.304, 6.822], [3.22, 8.6, 8.552], [7.746, 5.525, 10.787], [7.75, 6.731, 9.653], [6.85, 6.189, 6.385], [1.796, 9.079, 9.189], [0.929, 5.877, 7.609], [10.278, 2.436, 5.582], [2.217, 0.243, 11.438], [7.044, 1.832, 6.937], [6.864, 7.998, 19.814], [3.003, 2.928, 21.926], [5.031, 1.093, 18.284], [1.754, 6.42, 23.513], [5.858, 4.674, 23.936], [9.106, 9.355, 18.164], [2.742, 9.826, 19.851], [0.608, 4.67, 23.939], [1.755, 2.922, 23.513], [1.151, 2.993, 18.341], [8.253, 2.921, 21.927], [6.803, 4.708, 20.174], [9.423, 4.71, 20.313], [9.666, 8.17, 22.408], [7.005, 2.922, 23.513], [0.818, 9.865, 14.884], [2.617, 2.885, 19.849], [0.61, 8.17, 23.933], [4.417, 8.174, 22.408], [5.532, 9.924, 22.123], [4.144, 4.682, 20.23], [5.341, 4.53, 18.521], [1.656, 4.724, 20.165], [0.61, 1.172, 23.936], [8.252, 6.425, 21.926], [9.028, 1.184, 20.053], [6.948, 5.642, 17.882], [2.615, 10.1, 16.351], [3.051, 4.675, 23.885], [7.908, 6.349, 19.7], [0.28, 6.418, 22.123], [4.195, 1.129, 20.206], [4.018, 8.174, 20.338], [1.588, 1.061, 19.97], [7.947, 9.609, 19.808], [2.497, 5.022, 15.343], [0.283, 2.922, 22.122], [3.001, 9.921, 21.925], [6.733, 0.004, 18.402], [9.667, 4.67, 22.41], [4.852, 4.466, 16.438], [6.399, 2.678, 18.636], [0.16, 8.05, 18.566], [6.894, 1.017, 15.357], [8.302, 1.176, 23.884], [1.754, 9.92, 23.51], [3.818, 6.379, 16.157], [10.056, 3.862, 15.652], [3.756, 9.964, 18.154], [9.668, 1.173, 22.409], [5.859, 1.172, 23.938], [7.003, 6.423, 23.512], [7.999, 3.082, 19.809], [3.052, 8.172, 23.883], [2.914, 6.496, 19.795], [3.051, 1.174, 23.878], [9.436, 8.079, 20.257], [8.299, 4.673, 23.881], [4.417, 4.673, 22.409], [6.876, 0.669, 12.624], [8.302, 8.173, 23.885], [8.251, 9.924, 21.927], [0.265, 4.745, 18.738], [5.531, 2.923, 22.124], [3.002, 6.423, 21.926], [5.86, 8.175, 23.936], [9.058, 3.524, 18.177], [0.278, 9.921, 22.123], [4.13, 6.278, 18.15], [4.419, 1.172, 22.407], [7.005, 9.922, 23.514], [5.531, 6.424, 22.122], [7.938, 5.829, 14.967], [0.802, 4.714, 14.314], [1.542, 8.18, 19.997], [0.05, 1.162, 18.461], [5.37, 6.874, 14.986], [7.599, 8.46, 15.622], [7.017, 7.211, 14.661], [3.315, 9.545, 11.723], [9.285, 1.449, 13.339], [1.904, 1.677, 15.607], [10.419, 1.648, 14.986], [4.281, 1.019, 16.37], [1.433, 6.396, 18.196], [7.93, 10.24, 16.622], [1.23, 9.805, 17.876], [9.418, 6.354, 18.166], [3.008, 8.207, 16.027], [9.47, 1.102, 16.708], [3.845, 2.908, 18.251], [3.508, 2.972, 15.953], [5.84, 0.717, 14.065], [8.404, 4.79, 16.644]]}, "structure_after_r2SCAN": {"cell_angstrom": [10.5, 10.5, 29.0], "elements": "Si O Si O Si O Si Si O O O Si O Si O O O Si O O O O Si O Si O O O O Si O O O O O O Si Si Si Si Si O O O O O Si O O O O O O O O O Si O O O Si Si O O O Si O Si O O Si Si O O Hf Hf O O Hf O Hf O O O O Hf Hf O Hf O Hf O O Hf O O O O O Hf O Hf O O O O Hf O O O O Hf O O Hf O O Hf Hf O O Hf O Hf Hf O Hf O O O Hf O O O Hf O O O O O O Hf Hf O O In O In O O V O O O In O O In O O O O O In V In", "tags": "0101000011111101111111011001100100101110100001111000001000010100110100101212211221211221122211122111212111112212111122111222121212212212221212221111111111111111111111", "positions_angstrom": [[3.743, 9.258, 7.159], [3.454, 4.268, 10.158], [0.996, 9.025, 6.317], [4.656, 1.999, 10.986], [5.669, 6.847, 7.325], [3.729, 0.395, 7.372], [1.188, 6.043, 5.998], [9.689, 3.949, 5.766], [7.308, 6.883, 12.905], [1.49, 7.607, 12.936], [7.509, 2.874, 11.899], [8.704, 1.582, 9.191], [1.611, 7.757, 10.316], [0.098, 4.993, 11.45], [6.398, 7.084, 8.75], [9.852, 6.364, 11.824], [4.492, 1.461, 13.664], [7.486, 3.824, 10.595], [0.216, 4.685, 9.867], [8.857, 0.919, 10.671], [3.625, 6.524, 11.695], [-0.501, 3.854, 12.421], [3.985, 4.706, 6.119], [5.319, 9.119, 13.661], [3.854, 2.2, 12.372], [5.349, 4.508, 5.193], [6.988, 3.467, 7.027], [8.539, 3.171, 9.547], [2.424, 1.473, 12.073], [10.188, 5.199, 8.432], [9.614, 4.097, 7.394], [0.77, 10.086, 12.546], [8.946, 6.193, 8.716], [3.477, 3.138, 6.358], [1.625, 5.067, 11.982], [4.702, 2.614, 8.439], [3.175, 4.95, 11.606], [8.625, 7.394, 12.086], [4.655, 3.199, 9.889], [4.295, 1.884, 7.055], [8.23, 1.401, 12.145], [2.595, 9.152, 6.009], [4.532, 5.652, 7.369], [8.241, 4.316, 5.061], [0.747, 9.041, 7.928], [3.775, 3.822, 12.649], [2.529, 7.745, 11.698], [8.093, 7.897, 10.626], [9.343, 8.497, 13.022], [8.18, 1.117, 6.023], [0.695, 7.567, 5.65], [9.844, 1.242, 8.032], [0.072, 10.287, 5.829], [0.232, 5.026, 5.18], [1.669, -0.133, 10.01], [2.716, 5.594, 5.594], [6.854, 4.629, 5.876], [5.634, 1.477, 6.242], [7.288, 1.22, 8.434], [6.014, 3.978, 10.01], [9.772, 1.103, 6.381], [0.408, 8.746, 13.4], [5.046, 8.304, 6.822], [3.22, 8.6, 8.552], [7.715, 5.419, 10.721], [7.713, 6.66, 9.635], [6.85, 6.189, 6.385], [1.763, 8.943, 9.2], [0.929, 5.877, 7.609], [10.278, 2.436, 5.582], [2.015, -0.026, 11.604], [7.044, 1.832, 6.937], [6.284, 6.831, 19.586], [2.398, 1.676, 21.672], [4.512, -0.079, 18.09], [1.149, 5.168, 23.258], [5.253, 3.422, 23.682], [8.678, 8.315, 17.997], [2.213, 8.54, 19.605], [0.003, 3.418, 23.684], [1.15, 1.67, 23.258], [0.492, 1.667, 18.134], [7.648, 1.669, 21.672], [6.249, 3.501, 19.909], [8.879, 3.447, 20.011], [9.061, 6.918, 22.154], [6.4, 1.67, 23.259], [0.559, 8.889, 14.975], [2.024, 1.657, 19.583], [0.005, 6.918, 23.678], [3.812, 6.922, 22.154], [4.927, 8.672, 21.868], [3.557, 3.444, 19.995], [4.803, 3.348, 18.339], [1.071, 3.481, 19.781], [0.005, -0.08, 23.681], [7.647, 5.173, 21.672], [8.47, -0.015, 19.855], [6.275, 4.648, 17.684], [2.265, 8.916, 16.177], [2.446, 3.423, 23.63], [7.332, 5.182, 19.492], [-0.325, 5.166, 21.868], [3.648, -0.075, 19.974], [3.437, 6.898, 20.071], [1.068, -0.206, 19.792], [7.393, 8.406, 19.588], [2.145, 4.08, 15.053], [-0.322, 1.67, 21.868], [2.396, 8.669, 21.67], [6.239, -1.137, 18.182], [9.062, 3.418, 22.155], [4.56, 3.312, 16.178], [5.834, 1.494, 18.42], [-0.38, 6.83, 18.356], [6.667, 0.299, 15.232], [7.697, -0.076, 23.63], [1.148, 8.668, 23.255], [3.557, 5.24, 15.874], [9.828, 3.192, 15.872], [3.322, 8.762, 17.972], [9.062, -0.079, 22.154], [5.254, -0.08, 23.684], [6.398, 5.171, 23.257], [7.468, 1.88, 19.545], [2.447, 6.92, 23.629], [2.292, 5.228, 19.524], [2.446, -0.078, 23.623], [8.834, 6.855, 20.013], [7.694, 3.421, 23.627], [3.812, 3.421, 22.155], [6.966, 0.394, 12.459], [7.697, 6.921, 23.63], [7.646, 8.672, 21.673], [-0.337, 3.491, 18.311], [4.926, 1.671, 21.87], [2.397, 5.171, 21.672], [5.255, 6.923, 23.681], [8.331, 2.428, 17.823], [-0.327, 8.669, 21.868], [3.505, 5.003, 17.877], [3.814, -0.08, 22.152], [6.4, 8.67, 23.259], [4.926, 5.172, 21.867], [7.79, 4.962, 14.737], [0.293, 3.99, 14.252], [0.953, 6.911, 19.812], [-0.457, -0.25, 18.348], [5.153, 5.786, 14.656], [7.129, 7.461, 15.615], [6.764, 6.304, 14.466], [3.139, 9.271, 11.806], [9.218, 1.407, 13.393], [1.587, 0.719, 15.408], [10.1, 1.066, 15.187], [3.908, -0.2, 16.126], [0.821, 5.206, 17.914], [7.469, 9.298, 16.449], [0.838, 8.497, 17.723], [8.796, 5.218, 17.936], [2.828, 7.103, 15.744], [9.107, -0.01, 16.544], [3.285, 1.727, 17.977], [3.244, 1.829, 15.688], [5.833, 0.116, 13.777], [7.738, 3.868, 16.448]]}, "run_times": ["melt and quench of 2 cells with the learned potential PET-MAD, 64 runs (166 atoms): 2,128 to 5,548 s each on 4 vCPUs (AMD EPYC, Intel Xeon).", "r²SCAN relaxation, 127 runs (166 atoms): 118 to 1,987 s each on 16 vCPUs (AMD EPYC, Intel Xeon).", "HSE06 single point, 4 runs (166 atoms): 522 to 996 s each on 16 vCPUs (AMD EPYC, Intel Xeon)."]}